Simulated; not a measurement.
{"formula": "YMgGa6", "space_group": "P4/mmm", "property": "optical response and colour of a metal", "method": {"name": "r²SCAN", "program": "dft", "known_error": "In our tests on 21 metals, its reflectance near 633 nm missed the measured one by 4 percentage points in the median, but by 19 to 28 in copper, TiN and AuAl₂, and in an earlier test by 38 in VN."}, "notes": ["The spectrum is that of independent particles, without local fields or spin–orbit coupling. The free electrons' damping isn't calculated, but taken as 0.1 eV. The transitions between bands are smeared by 0.1 eV, and their lifetimes, which would smooth peaks and dips, are left out.", "A reflectance is a flat surface's at normal incidence, and the colour is that of its mirror reflection in daylight. They and ε are means over polarisations. The film is free-standing and has that mean ε, and the sunlight is AM1.5G. The sphere is far smaller than the wavelength, and a value for a range is a mean over photon energy.", "The lowest plasmon is taken as the first energy at which ε₁ rises through zero with an ε₂ under 2, or under 5 if that zero is sharp. The strongest peak of energy loss can lie far higher. Over 8 eV ε₁ often grazes zero, so the plasmon can be many eV wide, and another zero could have counted. Its energy hasn't been tested against measurement."], "structure": {"cell": {"a": 4.195, "c": 8.356}, "sites": [["Y", "1a", 0, 0, 0], ["Mg", "1b", 0, 0, 0.5], ["Ga", "1c", 0.5, 0.5, 0], ["Ga", "1d", 0.5, 0.5, 0.5], ["Ga", "4i", 0, 0.5, 0.2628]], "relaxed_in": "r²SCAN", "starting_structure": "a calculated one from the Alexandria database"}, "values": {"unscreened_plasma_energy_of_free_electrons_eV": 7.42, "least_unscreened_plasma_energy_over_polarisations_eV": 7.36, "polarisation_of_plasmon_and_onset": "none, as they are those of the mean ε", "lowest_plasmon_eV": 14.02, "interband_onset_eV": null, "reflectance_percent": {"450 nm": 79, "550 nm": 79, "633 nm": 80, "650 nm": 80}, "permittivity_at_633_nm": {"ε1": -31, "ε2": 32}, "interband_ε2": {"0.5 eV": 99, "0.75 eV": 83, "1 eV": 53, "1.25 eV": 51, "1.5 eV": 55, "2 eV": 30, "3 eV": 11, "5 eV": 5.0}, "plasmonic_quality_−ε1/ε2_at_633_nm": 0.98, "colour_CIELAB": {"L*": 91, "a*": 0, "b*": 0, "C*": 0}, "sunlight_absorbed_by_an_opaque_piece_percent": 20, "daylight_through_a_10_nm_film_percent": 11, "width_of_hyperbolic_range_eV": 0.0, "absorption_of_a_small_sphere_in_water_um2_per_um3": {"400 to 700 nm": 6.8, "700 to 1350 nm": 2.0}, "mean_interband_ε2_from_800_to_2500_nm": 65}, "ground_state": {"method": "r²SCAN", "program": "dft", "energy_above_hull_meV_per_atom": 91, "magnetic_order": "none"}, "notes_on_the_results": {"notes": ["The free electrons' plasma energy is 7.42 eV (7.4 across c and 7.5 along c). With the transitions between bands, the lowest plasmon lies at 14.02 eV, where the mean ε₁ rises through zero and ε₂, with the free electrons' part, is 0.11.", "The mean ε₂ of the transitions between bands is already over 1 at 0.3 eV, the lowest energy that is looked at, so no onset is given. A clear window, in which it stays under 1 just above the plasmon, is looked for only where the plasmon lies under 5 eV.", "The absorption of a small sphere of it in water has no strong, clear peak between 0.5 and 5 eV, but rises to 67 μm² per μm³ by 5 eV. The sphere's plasmon needs ε₁ near −3.5 and a small ε₂."]}, "run_times": {"this_property": ["r²SCAN single point with independent-particle optics (8 atoms, 432 k-points, 101 bands, k·p interpolation between the k-points): 77 s on 4 vCPUs (AMD EPYC)."]}}